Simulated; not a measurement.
{"formula": "HoB2", "space_group": "P6/mmm", "property": "relaxed structure and ground state", "method": {"name": "optB88-vdW", "program": "VASP 6.6.1", "in_general": "The crystal is relaxed with density functional theory in VASP, a plane-wave PAW code, using optB88-vdW, a nonlocal van der Waals functional, with spin. DFT starts from a learned potential's guess (PET-MAD or PET-OMat) where that lies near the starting structure, and from the starting structure too where the guess goes far. A few collinear magnetic orders are tried wherever a moment survives, and the relaxation keeps the starting symmetry unless such an order lowers it. All this is at 0 K, for perfectly ordered crystals, without zero-point energy, spin–orbit coupling or a Hubbard U. VASP gives the energies, forces and stresses, and our own optimiser moves the atoms and the cell, with the stress corrected for the finite cutoff.", "caveats": ["Holding 4f in the core can leave false steps in formation energy against La and Lu, which keep it in the valence. We haven't measured them in optB88-vdW. A frozen 4f shell overstates the lanthanides' contraction. In our r²SCAN tests against measured cells, insulators' volumes were typically 2% too large with Pr or Nd and 1 to 2% too small with Dy to Tm, against 0.5% too large with Y, La or Lu.", "Our PAW files hold the 4f electrons of Ho in the core, as those of a trivalent ion, so its 4f moments and levels are left out unless a method treats that shell by name."]}, "notes": ["Ho is calculated as trivalent, with its 4f electrons held in the core, so their moment and levels are left out.", "Holding 4f in the core can leave false steps in formation energy against La and Lu, which keep it in the valence. We haven't measured them in optB88-vdW. A frozen 4f shell overstates the lanthanides' contraction. In our r²SCAN tests against measured cells, insulators' volumes were typically 2% too large with Pr or Nd and 1 to 2% too small with Dy to Tm, against 0.5% too large with Y, La or Lu."], "values": {"volume_Å3_per_atom": 11.92, "density_g_per_cm3": 8.66, "formation_energy_eV_per_atom": -0.646, "band_gap_eV": 0.0, "magnetic_order_without_4f_moments": "none"}, "structure": {"cell": {"a": 3.279, "c": 3.841}, "sites": [["Ho", "1a", 0, 0, 0], ["B", "2d", "1/3", "2/3", 0.5]], "relaxed_in": "optB88-vdW", "starting_structure": "a measured one from the Crystallography Open Database", "before_relaxation": {"space_group": "P6/mmm", "cell": {"a": 3.281, "c": 3.813}, "sites": [["Ho", "1a", 0, 0, 0], ["B", "2d", "1/3", "2/3", 0.5]]}}, "measured": ["Measured at an unlisted temperature: a = 3.281 Å and c = 3.813 Å (Institute of Physics, Conference Series 37, 255, 1978; COD 1510717). The relaxed volume is 0.6% larger."], "notes_on_the_results": {"notes": ["Relaxed HoB₂: space group P6/mmm, 3 atoms in the primitive cell, 11.92 Å³ per atom, 8.66 g/cm³", "Neighbours: Ho has 12 B at 2.70 Å and 6 Ho at 3.28 Å. B has 3 B at 1.89 Å and 6 Ho at 2.70 Å.", "Formation energy: −0.646 eV per atom, from hcp Ho (space group P6_3/mmc) and α-rhombohedral B (space group R-3m).", "Magnetism: no moments. No lower state came from starting with parallel spins. Ho's 4f moment is left out, since its 4f electrons are held in the core.", "Band gap (optB88-vdW): none, so it is a metal. The density of states at the Fermi level, averaged over about 0.1 eV, is 0.32 per eV per atom."]}, "run_times": {"this_calculation": ["VASP, optB88-vdW single point, 3 runs (3 atoms, light settings): from 12 s (180 k-points, spin-polarised) to 14 s (800 k-points, spin-polarised) on 16 vCPUs (AMD EPYC), summing to 38 s.", "The learned potential PET-OMat, finite-difference Hessian to precondition DFT's relaxation, 2 runs (3 atoms): 7 to 8 s each on 4 vCPUs (Intel Xeon).", "VASP, optB88-vdW relaxation, 2 runs (3 atoms, 3 steps): 28 s (648 k-points) and 42 s (3,584 k-points) on 16 vCPUs (AMD EPYC).", "VASP, optB88-vdW single point with band energies (3 atoms, 1,440 k-points, bands at 248 k-points): 19 s on 16 vCPUs (AMD EPYC).", "Together these used 35 vCPU-minutes."]}}